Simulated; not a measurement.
{"formula": "NbP", "space_group": "I4_1md", "property": "thermal expansion", "method": {"name": "the quasi-harmonic approximation to first order (Grüneisen's relation), by finite displacements in r²SCAN", "program": "The DFT code for the forces and stresses, with our own scripts for the phonons and their sums", "known_error": "In our test of r²SCAN on 24 metals, mostly elements, the mean coefficient near 300 K was typically 10% from the measured one, and nine in ten were within 27%, while along an axis r²SCAN and PBEsol differed by up to 7 × 10⁻⁶/K in seven metals, and by 17 in a layered one."}, "notes": ["The phonons are frozen waves at 2 special wavevectors, in supercells of up to 16 atoms, with the crystal pulled and pushed by up to 0.8%.", "The modes and the stiffness are kept as at 0 K, so above 300 K a real crystal's coefficient usually rises further than these do.", "The full quasi-harmonic approximation, which lets the crystal soften as it swells, is no surer than the first order. Here it takes each frequency as a straight line in the strain, which raised its value by 1 to 8% in our test on seven cubic crystals.", "In our test, a finer set of wavevectors typically moved the Grüneisen parameter of a group of modes by under 0.1, but by up to 0.4, and its mean frequency by up to 6%.", "In a metal the axes are much less sure than their mean.", "Left out are defects, melting and other changes of phase, and any anharmonicity beyond the modes' shift with strain.", "The electrons are smeared by 0.25 eV, which weakens any anomaly that comes from the Fermi surface.", "A mean coefficient is over the directions, and at one temperature unless a range is named. The bulk moduli are Reuss's bound. Those at 0 and 300 K are the static lattice's at those temperatures' volumes, so they have only the softening that comes from swelling. The modes are grouped by frequency, and their Grüneisen parameters are weighted by heat capacity. Those, the thermal pressures and any compliances are at the volume of 0 K with zero-point motion, and the mean coefficient is the thermal pressure over three times the modulus there."], "caution": "The crystal's structure or ground state is in some doubt; see the notes after the results.", "structure": {"cell": {"a": 3.34, "c": 11.448}, "sites": [["Nb", "4a", 0, 0, 0], ["P", "4a", 0, 0, 0.4171]], "relaxed_in": "r²SCAN", "starting_structure": "a calculated one from the Materials Project"}, "values": {"mean_linear_expansion_at_300_K_1e-6_per_K": 5.5, "expansion_by_axis_at_300_K_1e-6_per_K": {"a": 5.2, "b": 5.2, "c": 6.1}, "thermal_pressure_by_axis_at_300_K_MPa_per_K": {"a": 3.3, "b": 3.3, "c": 3.0}, "compliances_at_0_K_per_TPa": {"S11 + S12": 2.64, "S13": -1.18, "S33": 4.68}, "mean_linear_expansion_by_temperature_1e-6_per_K": {"100 K": 2.1, "200 K": 4.6, "300 K": 5.5, "400 K": 5.9, "500 K": 6.1, "700 K": 6.3, "1000 K": 6.5, "1300 K": 6.6}, "mean_linear_expansion_from_300_to_1000_K_1e-6_per_K": 6.2, "fully_quasi_harmonic_expansion_at_300_K_1e-6_per_K": 5.6, "mean_gruneisen_parameter_at_300_K": 1.41, "mean_frequency_by_half_of_the_modes_cm-1": {"lower": 188, "upper": 356}, "gruneisen_parameter_by_half_of_the_modes": {"lower": 1.2, "upper": 1.6}, "part_of_mean_expansion_by_half_of_the_modes_1e-6_per_K": {"lower": 2.6, "upper": 2.9}, "thermal_pressure_at_300_K_MPa_per_K": 3.1, "zero_point_swelling_percent_of_volume": 0.4, "volume_at_300_K_Å3_per_atom": 16.07, "density_at_300_K_g_per_cm3": 6.4, "static_bulk_modulus_GPa": 193, "bulk_modulus_at_0_K_GPa": 190, "bulk_modulus_at_300_K_GPa": 189, "heat_capacity_at_constant_pressure_at_300_K_J_per_K_mol_atoms": 21.7, "specific_heat_at_300_K_J_per_g_K": 0.351, "electrons_part_of_heat_capacity_J_per_K_mol_atoms": 0.1}, "measured": ["The measured bulk modulus is 207 ± 9 GPa, with its pressure derivative fixed at 5, by x-ray diffraction under pressure (Gupta et al., arXiv:1709.09368, 2017).", "Measured: bulk modulus 207 GPa (synchrotron XRD in a diamond anvil cell).", "Measured: density 6.54 g/cm³ (tetragonal, theoretical density).", "Measured: density 6.5 g/cm³ (tetragonal, 298 K)."], "ground_state": {"method": "r²SCAN", "program": "dft", "energy_above_hull_meV_per_atom": 0, "magnetic_order": "none"}, "notes_on_the_results": {"notes": ["The wavevectors were chosen by the learned potentials PET-OMAD and PET-MAD, which give 6.9 and 5.7 × 10⁻⁶/K for the mean coefficient, on structures that the potentials relaxed and DFT didn't. In our tests such a set typically missed a denser one's mean coefficient by 1%, and one time in ten by 4%, and an axis by three times as much.", "No mode at these wavevectors has a negative Grüneisen parameter.", "In DFT the crystal passes our test of stability at the wavevectors that give these numbers, near the volume that zero-point motion gives it. It is stable throughout the zone in the learned potentials PET-OMAD, PET-MAD and PET-OMat, on structures that the potentials relaxed and DFT didn't.", "A separate calculation of its harmonic spectrum, by frozen waves, found no imaginary mode at its own wavevectors.", "The remaining notes are on the crystal's structure and ground state.", "The ground state's bands, in r²SCAN, touch or overlap only slightly, and that functional can close a real gap."]}, "run_times": {"this_property": ["The learned potential PET-OMAD, relaxation, and quasi-harmonic phonons in supercells (4-atom unit cell): 64 s on 4 vCPUs (AMD EPYC).", "The learned potential PET-MAD, relaxation, and quasi-harmonic phonons in supercells (4-atom unit cell): 75 s on 4 vCPUs (Intel Xeon).", "The learned potential PET-OMat, relaxation, and quasi-harmonic phonons in supercells (4-atom unit cell): 63 s on 4 vCPUs (AMD EPYC).", "r²SCAN single point, 12 runs (4 atoms, 2,304 k-points): 7 to 10 s each on 4 vCPUs (AMD EPYC), summing to 1.7 min.", "r²SCAN single point, 36 runs (16 atoms, 120 k-points): 10 to 28 s each on 16 vCPUs, summing to 8.8 min.", "Together these used 2.7 vCPU-hours."]}}